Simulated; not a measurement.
{"material": "amorphous SiO₂/largely crystalline HfO₂ with an oxide layer of 75% B and 25% Li", "family": "dipole layers between amorphous silica and largely crystalline hafnia", "design": {"dopant": "Li", "codopant": "B", "share": 75}, "added_cations_1e14_per_cm2": {"B": 5.44, "Li": 1.81}, "method": "Learned potentials made this structure. NEP89 quenched the two films, and PET-MAD relaxed them, and then, with every mass set to 25 u, melted the middle of the stack at 5000 K, held it at 3200 K for 4.5 ps, cooled it to 1400 K in 9 ps and then to 100 K, and relaxed it. r²SCAN at 500 eV (PAW, Γ point, dipole correction) then relaxed it for up to 12 steps, towards 0.12 eV/Å. Atoms tagged 0 stayed where the potentials put them, and those tagged 2 moved as one body. The undoped stacks' and crystalline oxides' values were calculated beforehand in the DFT code, with the same PAW files. A threshold shift is the vacuum step of a blank, which is the same stack with a layer of HfO₂, less this stack's.", "check_against_measurements": "This method missed its check: for six elements, differences between mean shifts were 0.32 V off, where 0.25 was allowed and predicting no change gives 0.44. That supports a large change's direction, and not its size. The other quantities are unchecked. No measured shift was compared for B. No measured shift was compared for Li.", "limits": "There is no silicon channel, gate metal or fixed charge, and the layer was put at the interface by hand. The potentials have no explicit long-range electrostatics. PET-MAD's energies favour large dipoles more than r²SCAN's do, so it probably exaggerates differences between layers. The slab's free faces can set its gap. The melt's height is fixed by an assumed volume for each oxide, which the added thickness mostly repeats.", "note": "This is one small glass. Its step scatters from glass to glass by 0.6 to 1.2 V, depending on the layer, so only the mean of many is a prediction. A state's shares are as the DFT code divides it among the atoms, and another division would give other shares.", "zero_of_the_shifts": "The blank only adds HfO₂ to HfO₂, which should shift nothing, yet its vacuum step lies 0.26 ± 0.05 V from that of the stack with no layer, for an unknown cause. So the zero of these shifts is unsure by about that much, and those from the blank were mostly more negative than the measured ones.", "threshold_shift_of_all_cells_V": {"mean": -0.619, "standard_error": 0.096, "cells": 128, "mean_from_the_stack_with_no_layer": -0.355}, "r2SCAN": {"vacuum_step_hafnia_less_silica_eV": -0.729, "slab_gap_eV": 4.154, "highest_filled_state_shares": {"O": 0.94, "Si": 0.01, "Hf": 0.04, "B": 0.01, "Li": 0.0}, "lowest_empty_state_shares": {"O": 0.39, "Si": 0.0, "Hf": 0.61, "B": 0.0, "Li": 0.0}, "threshold_shift_V": -1.167, "largest_force_left_eV_per_angstrom": 0.11, "dopants": {"B": {"effective_coordination_number": 2.96, "oxygen_bond_angstrom": 1.371, "share_of_its_oxygens_on_Si": 0.47, "share_of_its_oxygens_on_Hf": 0.53}, "Li": {"effective_coordination_number": 2.56, "oxygen_bond_angstrom": 1.95, "share_of_its_oxygens_on_Si": 0.33, "share_of_its_oxygens_on_Hf": 0.67}}, "Si_O_Si_bridges": 43, "oxygens_on_one_Si": 10, "O_O_bonds": 0}, "structure_from_the_learned_potentials": {"cell_angstrom": [10.5, 10.5, 28.0], "elements": "O O O O Si Si O Si Si Si Si O O Si O O O O Si O O O Si O O O Si Si O Si Si Si Si O O O O Si O O O Si O Si O O O O Si O O O O O O Si Si O Si O O O O O Si O O O O Si O O Hf O O O O O O O O O O O O O O Hf O Hf O Hf O O Hf O O O O O Hf Hf O Hf O O O O O Hf O Hf Hf Hf O Hf O Hf O Hf O O O O O O Hf Hf Hf O Hf O O O Hf Hf Hf O O O O Hf Hf O B O B B B B O B O O O O O O O Li Li O", "tags": "111001101011111101001001001001000101011101111011100000110100111010100101112111121122211222112212121121212222222112221212121211122212112121121112111111111111111111", "positions_angstrom": [[10.071, 2.871, 15.581], [7.432, 6.648, 15.508], [1.127, 3.112, 10.407], [1.158, 9.436, 7.104], [10.282, 9.322, 7.91], [6.945, 6.025, 12.178], [2.94, 9.788, 13.009], [3.871, 9.848, 6.418], [9.801, 1.33, 15.94], [7.702, 5.45, 6.369], [3.616, 0.322, 9.243], [3.869, 6.844, 10.319], [1.482, 5.711, 10.871], [8.766, 8.521, 12.865], [5.061, 8.482, 12.378], [9.479, 0.647, 14.512], [6.388, 6.367, 6.17], [0.682, 0.417, 11.502], [8.786, 3.986, 8.762], [4.925, 8.612, 6.248], [10.2, 4.708, 9.082], [4.45, 1.598, 8.739], [5.206, 7.167, 6.931], [5.097, 0.644, 12.811], [5.641, 7.363, 8.496], [8.546, 9.056, 5.33], [4.527, 7.258, 13.297], [4.771, 2.083, 7.226], [7.656, 3.997, 5.635], [1.179, 4.595, 9.707], [1.164, 9.407, 5.492], [3.706, 4.853, 7.826], [9.131, 0.048, 5.733], [4.86, 4.87, 8.961], [3.899, 6.18, 6.89], [8.096, 3.463, 10.114], [9.299, 10.493, 7.362], [7.783, 3.181, 11.659], [7.127, 9.04, 15.753], [5.634, 6.059, 13.176], [9.624, 7.906, 7.449], [0.556, 9.339, 10.996], [3.064, 6.697, 12.747], [8.449, 0.93, 13.322], [4.228, 10.133, 10.563], [0.422, 7.996, 5.084], [2.177, 0.928, 9.612], [6.403, 5.995, 10.666], [5.228, 6.299, 9.641], [3.931, 3.467, 6.994], [6.352, 2.299, 7.094], [4.395, 0.877, 6.183], [0.125, 0.099, 5.026], [2.744, 9.601, 5.233], [8.158, 10.022, 12.567], [1.617, 1.653, 10.937], [9.46, 7.758, 5.814], [1.894, 8.391, 10.913], [7.792, 2.586, 6.44], [8.871, 6.288, 5.593], [7.692, 4.602, 12.469], [8.881, 2.148, 12.295], [10.17, 8.528, 12.068], [8.246, 1.367, 5.451], [4.317, 9.906, 12.153], [8.867, 2.793, 7.651], [2.713, 2.047, 12.068], [2.251, 5.004, 8.525], [7.91, 5.144, 7.975], [2.522, 6.921, 11.191], [3.472, 9.816, 8.006], [10.423, 9.374, 9.509], [3.457, 2.633, 15.978], [3.576, 8.182, 16.996], [1.437, 9.556, 22.971], [5.948, 4.797, 17.952], [1.08, 7.8, 17.459], [3.912, 3.152, 13.872], [8.347, 4.2, 17.278], [6.68, 6.058, 22.974], [3.075, 9.591, 19.149], [8.409, 6.014, 19.312], [1.752, 7.806, 21.154], [9.495, 9.561, 22.921], [9.491, 6.065, 22.928], [8.893, 8.197, 14.419], [0.34, 2.598, 18.852], [5.532, 0.808, 22.542], [4.282, 4.315, 20.961], [8.124, 6.061, 21.452], [5.588, 9.584, 19.218], [4.42, 7.991, 18.878], [4.282, 0.808, 20.956], [7.007, 4.31, 21.158], [7.45, 6.072, 17.44], [7.006, 0.809, 21.158], [3.336, 6.105, 19.144], [4.238, 6.068, 22.919], [6.104, 7.535, 17.955], [8.594, 1.233, 17.05], [5.536, 4.31, 22.546], [4.525, 0.841, 18.834], [7.006, 7.81, 21.16], [4.335, 4.126, 18.916], [1.755, 0.808, 21.154], [9.534, 0.81, 20.968], [9.494, 2.559, 22.923], [6.681, 9.56, 22.974], [1.752, 4.312, 21.148], [2.87, 9.557, 21.438], [4.239, 9.561, 22.911], [9.801, 0.938, 18.856], [1.894, 9.71, 17.333], [0.289, 0.808, 22.549], [9.533, 4.312, 20.969], [5.531, 7.809, 22.546], [0.461, 0.634, 16.814], [0.29, 4.309, 22.55], [8.688, 7.85, 17.478], [0.287, 7.807, 22.552], [0.452, 9.729, 18.909], [1.436, 6.054, 22.972], [8.408, 9.695, 19.28], [1.436, 2.562, 22.965], [2.71, 6.39, 15.693], [3.205, 2.478, 19.405], [6.918, 2.684, 17.572], [2.872, 6.06, 21.441], [8.122, 9.56, 21.45], [4.239, 2.56, 22.91], [9.723, 4.232, 18.814], [6.68, 2.559, 22.97], [6.155, 0.726, 17.497], [3.3, 0.939, 17.135], [8.124, 2.559, 21.448], [10.018, 7.846, 18.885], [2.871, 2.561, 21.436], [5.406, 2.956, 16.109], [8.306, 2.541, 19.314], [9.534, 7.806, 20.968], [0.469, 5.931, 19.053], [1.878, 5.91, 17.562], [7.085, 9.403, 17.732], [4.281, 7.808, 20.958], [3.152, 2.166, 13.351], [2.758, 1.226, 14.347], [6.108, 1.532, 12.818], [0.589, 3.738, 15.864], [2.562, 10.318, 14.238], [7.793, 7.954, 15.272], [5.644, 2.554, 19.105], [3.528, 7.461, 15.8], [4.406, 7.777, 14.805], [1.745, 3.664, 15.168], [0.412, 4.666, 16.869], [3.11, 4.158, 17.314], [2.109, 9.62, 15.254], [7.002, 1.49, 13.871], [6.319, 2.434, 11.805], [2.445, 5.178, 14.234], [5.651, 3.826, 14.406], [7.858, 7.33, 12.248]]}, "structure_after_r2SCAN": {"cell_angstrom": [10.5, 10.5, 28.0], "elements": "O O O O Si Si O Si Si Si Si O O Si O O O O Si O O O Si O O O Si Si O Si Si Si Si O O O O Si O O O Si O Si O O O O Si O O O O O O Si Si O Si O O O O O Si O O O O Si O O Hf O O O O O O O O O O O O O O Hf O Hf O Hf O O Hf O O O O O Hf Hf O Hf O O O O O Hf O Hf Hf Hf O Hf O Hf O Hf O O O O O O Hf Hf Hf O Hf O O O Hf Hf Hf O O O O Hf Hf O B O B B B B O B O O O O O O O Li Li O", "tags": "111001101011111101001001001001000101011101111011100000110100111010100101112111121122211222112212121121212222222112221212121211122212112121121112111111111111111111", "positions_angstrom": [[9.994, 3.227, 15.545], [7.302, 7.025, 15.529], [1.091, 3.17, 10.394], [1.158, 9.436, 7.104], [10.282, 9.322, 7.91], [6.915, 6.202, 12.204], [2.914, 9.974, 13.048], [3.871, 9.848, 6.418], [9.729, 1.696, 15.94], [7.702, 5.45, 6.369], [3.575, 0.349, 9.232], [3.824, 6.907, 10.297], [1.461, 5.781, 10.853], [8.722, 8.717, 12.886], [5.018, 8.618, 12.388], [9.426, 0.92, 14.557], [6.388, 6.367, 6.17], [0.67, 0.498, 11.478], [8.786, 3.986, 8.762], [4.925, 8.612, 6.248], [10.191, 4.736, 9.057], [4.45, 1.598, 8.739], [5.206, 7.167, 6.931], [5.077, 0.799, 12.749], [5.641, 7.363, 8.496], [8.546, 9.056, 5.33], [4.493, 7.411, 13.326], [4.771, 2.083, 7.226], [7.656, 3.997, 5.635], [1.165, 4.646, 9.7], [1.164, 9.407, 5.492], [3.706, 4.853, 7.826], [9.131, 0.048, 5.733], [4.842, 4.9, 8.984], [3.899, 6.18, 6.89], [8.076, 3.529, 10.119], [9.299, 10.493, 7.362], [7.756, 3.353, 11.68], [7.079, 9.425, 15.752], [5.609, 6.21, 13.213], [9.624, 7.906, 7.449], [0.526, 9.417, 11.005], [3.046, 6.813, 12.751], [8.4, 1.119, 13.355], [4.15, 10.185, 10.573], [0.422, 7.996, 5.084], [2.144, 0.996, 9.563], [6.359, 6.123, 10.702], [5.188, 6.34, 9.656], [3.931, 3.467, 6.994], [6.352, 2.299, 7.094], [4.395, 0.877, 6.183], [0.125, 0.099, 5.026], [2.744, 9.601, 5.233], [8.152, 10.224, 12.563], [1.612, 1.722, 10.908], [9.46, 7.758, 5.814], [1.858, 8.461, 10.946], [7.792, 2.586, 6.44], [8.871, 6.288, 5.593], [7.7, 4.793, 12.457], [8.842, 2.333, 12.334], [10.124, 8.651, 12.091], [8.246, 1.367, 5.451], [4.274, 10.043, 12.169], [8.867, 2.793, 7.651], [2.722, 2.147, 12.009], [2.251, 5.004, 8.525], [7.91, 5.144, 7.975], [2.496, 6.994, 11.192], [3.472, 9.816, 8.006], [10.413, 9.402, 9.507], [3.388, 2.992, 15.948], [3.489, 8.515, 16.983], [1.332, 9.972, 22.971], [5.858, 5.155, 17.936], [0.986, 8.194, 17.488], [3.846, 3.387, 13.784], [8.271, 4.606, 17.27], [6.575, 6.474, 22.974], [2.976, 9.99, 19.137], [8.305, 6.419, 19.31], [1.647, 8.222, 21.154], [9.39, 9.977, 22.921], [9.386, 6.482, 22.928], [8.845, 8.478, 14.452], [0.24, 2.992, 18.869], [5.427, 1.225, 22.542], [4.177, 4.732, 20.961], [8.019, 6.478, 21.452], [5.48, 9.987, 19.206], [4.314, 8.392, 18.881], [4.177, 1.225, 20.956], [6.903, 4.727, 21.158], [7.335, 6.455, 17.455], [6.902, 1.226, 21.158], [3.233, 6.499, 19.143], [4.133, 6.484, 22.919], [6.006, 7.921, 17.989], [8.522, 1.64, 17.045], [5.431, 4.726, 22.545], [4.433, 1.249, 18.834], [6.901, 8.226, 21.16], [4.226, 4.526, 18.916], [1.65, 1.225, 21.154], [9.429, 1.226, 20.968], [9.389, 2.976, 22.922], [6.576, 9.976, 22.974], [1.648, 4.728, 21.148], [2.765, 9.974, 21.438], [4.134, 9.977, 22.911], [9.702, 1.339, 18.868], [1.8, 10.093, 17.34], [0.184, 1.224, 22.549], [9.428, 4.728, 20.969], [5.427, 8.225, 22.546], [0.404, 1.032, 16.808], [0.185, 4.725, 22.549], [8.591, 8.245, 17.486], [0.182, 8.223, 22.552], [0.35, 10.134, 18.909], [1.331, 6.471, 22.972], [8.3, 10.108, 19.276], [1.332, 2.978, 22.965], [2.509, 6.784, 15.668], [3.104, 2.89, 19.39], [6.819, 3.093, 17.569], [2.768, 6.476, 21.44], [8.017, 9.976, 21.45], [4.134, 2.977, 22.91], [9.626, 4.624, 18.817], [6.576, 2.976, 22.969], [6.075, 1.134, 17.506], [3.23, 1.325, 17.118], [8.019, 2.976, 21.448], [9.919, 8.244, 18.888], [2.766, 2.977, 21.436], [5.331, 3.333, 16.046], [8.2, 2.951, 19.306], [9.43, 8.223, 20.968], [0.367, 6.317, 19.04], [1.783, 6.296, 17.564], [6.983, 9.796, 17.739], [4.176, 8.224, 20.958], [3.116, 2.364, 13.303], [2.713, 1.469, 14.323], [6.065, 1.702, 12.816], [0.521, 4.083, 15.847], [2.517, 10.565, 14.247], [7.718, 8.313, 15.298], [5.538, 2.96, 19.095], [3.406, 7.789, 15.795], [4.355, 7.97, 14.817], [1.674, 3.983, 15.136], [0.362, 5.005, 16.856], [3.059, 4.551, 17.266], [2.028, 9.898, 15.268], [6.938, 1.644, 13.88], [6.275, 2.647, 11.84], [2.237, 5.557, 14.227], [5.53, 4.166, 14.325], [7.799, 7.524, 12.285]]}, "run_times": ["melt and quench of 2 cells with the learned potential PET-MAD, 64 runs (162 atoms): 2,270 to 5,914 s each on 4 vCPUs (AMD EPYC, Intel Xeon).", "r²SCAN relaxation, 128 runs (162 atoms): 100 to 643 s each on 16 vCPUs (AMD EPYC, Intel Xeon).", "HSE06 single point, 4 runs (162 atoms): 391 to 588 s each on 16 vCPUs (AMD EPYC)."]}